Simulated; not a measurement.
{"material": "amorphous Sb₂₄S₇₆", "nominal_atomic_percent": {"S": 76.0, "Sb": 24.0}, "how_its_cells_were_made": "A learned potential (a NEP) cooled 6 melts of about 100 atoms (starting temperature 1200 K) at 0.7 K/ps, under 0.3 GPa, and another, PET-MAD, annealed them. VASP, in r²SCAN+rVV10 without spin, then relaxed each glass's atoms and volume at 0 K. The melts were cooled under a load, which was chosen to bring six trial glasses near their measured densities. So fast a quench leaves more disorder than a real glass has, and the composition may really crystallise or unmix.", "cell": "Number 1 of 6. One cell's values scatter about the glass's.", "atoms_in_the_cell": {"S": 76, "Sb": 24}, "structure": {"method": "A learned potential's quench, last relaxed in r²SCAN+rVV10 by our DFT code.", "cubic_cell_side_angstrom": 13.955, "positions_angstrom": {"S": [[2.87, 5.06, 11.17], [13.92, 9.06, 6.09], [7.1, 10.96, 1.26], [0.75, 7.78, 0.87], [1.3, 12.97, 8.31], [6.39, 8.24, 11.5], [2.09, 4.39, 3.33], [12.65, 0.53, 4.22], [11.06, 3.58, 3.38], [10.7, 8.36, 0.1], [2.93, 7.06, 11.66], [7.93, 8.22, 5.92], [12.15, 9.4, 2.93], [13.82, 4.6, 12.69], [5.22, 2.43, 3.28], [4.78, 4.53, 10.5], [13.87, 3.2, 1.86], [0.96, 0.48, 6.92], [10.82, 1.9, 8.12], [13.03, 11.98, 12.0], [9.4, 4.78, 0.6], [4.3, 13.7, 5.34], [12.22, 2.56, 0.67], [13.18, 12.72, 1.37], [2.1, 6.56, 6.29], [11.22, 8.68, 10.61], [8.91, 1.66, 4.94], [7.77, 0.42, 0.87], [3.44, 1.03, 12.68], [6.86, 6.86, 0.66], [10.01, 0.05, 11.12], [6.18, 0.63, 9.49], [5.69, 10.62, 4.34], [4.32, 12.78, 2.15], [4.2, 10.12, 10.11], [8.41, 4.23, 10.27], [9.91, 5.71, 7.83], [9.92, 12.28, 3.64], [1.19, 11.61, 4.13], [5.23, 1.19, 6.44], [6.58, 8.67, 7.52], [0.63, 9.61, 10.03], [9.4, 6.96, 3.27], [4.61, 2.82, 1.37], [8.46, 6.08, 9.24], [10.23, 10.28, 6.65], [8.14, 9.38, 11.41], [0.32, 9.7, 0.41], [5.03, 6.08, 3.74], [9.92, 1.96, 11.86], [5.16, 7.27, 7.17], [13.65, 2.88, 11.7], [8.34, 13.2, 7.41], [11.65, 11.86, 8.9], [1.6, 2.22, 7.8], [2.62, 1.62, 10.84], [13.12, 1.42, 13.26], [12.56, 5.63, 6.21], [10.44, 11.77, 0.25], [2.05, 10.47, 13.52], [4.22, 10.85, 2.92], [2.1, 8.06, 2.48], [4.59, 4.05, 8.54], [3.34, 13.02, 8.64], [4.95, 9.58, 11.96], [11.95, 5.53, 12.65], [9.56, 3.63, 4.75], [6.38, 0.9, 11.52], [2.02, 13.9, 13.48], [6.29, 3.46, 0.26], [8.59, 10.02, 5.34], [5.08, 13.53, 12.34], [6.03, 5.29, 13.38], [5.31, 8.05, 1.17], [13.59, 6.22, 9.46], [3.05, 10.25, 6.93]], "Sb": [[6.8, 12.97, 2.72], [11.12, 6.32, 1.48], [10.76, 3.53, 10.03], [9.84, 10.17, 2.24], [2.62, 8.25, 9.45], [5.04, 11.67, 6.67], [10.68, 12.75, 6.82], [1.42, 11.67, 11.44], [3.95, 4.11, 4.79], [3.62, 8.31, 5.45], [3.56, 6.15, 1.76], [0.77, 13.69, 2.99], [0.14, 6.97, 4.8], [12.37, 13.68, 10.34], [13.31, 7.65, 11.45], [12.87, 10.85, 4.76], [8.09, 12.36, 13.45], [9.6, 7.47, 11.98], [8.44, 1.69, 7.42], [13.3, 2.93, 4.27], [11.96, 7.3, 7.94], [7.93, 5.19, 2.53], [11.01, 13.74, 1.95], [3.97, 1.58, 8.64]]}}, "density": {"method": "The volume that VASP's r²SCAN+rVV10 gave after the learned potential's quench.", "known_error": "It was about 4% under the measured density in 32 chalcogenide glasses and films.", "g_per_cm3": 3.27}, "thermal_conductivity": {"method": "Calculated by the harmonic theory of Allen and Feldman, in r²SCAN+rVV10 without spin, by our plane-wave PAW DFT code. That relaxed the cell's atoms again at its volume, to 0.003 eV/Å, and found its force constants by perturbation theory, at 300 eV and Γ. They were interpolated to 4×4×4 wavevectors, with the long-ranged forces of the Born charges. A mode's diffusivity sums its couplings to the others by the heat flux, and we gave that sum's delta function a Gaussian's standard deviation of 0.52 meV, which is four spacings of the lower half of the modes. The modes have Bose–Einstein statistics, and the structure is frozen at every temperature. Anharmonicity, the long free paths of sound waves, any electrons' heat and a film's interfaces are left out.", "known_error": "It usually reads low, and it failed its check on changes. For about 35 chalcogenide glasses and films at room temperature, it gave a median of about 0.75 of the measured value, and 0.6 to 1.15 for eight in ten. Most bulk selenides read about 0.7, as did Ge₂Sb₂Te₅, the best-measured film, while one laboratory's films and two Te-rich glasses mostly read high. It followed the changes among bulk Ge–Ga–Se glasses, but among like tellurides it did worse than assuming none. Other temperatures are unchecked, and many such glasses soften or crystallise below 600 K.", "at_300_k_w_per_m_k": 0.165, "along_x_y_and_z_at_300_k_w_per_m_k": [0.179, 0.166, 0.15], "by_temperature_w_per_m_k": {"100 K": 0.14, "150 K": 0.153, "200 K": 0.159, "250 K": 0.163, "300 K": 0.165, "400 K": 0.167, "500 K": 0.168, "600 K": 0.169}}, "run_times": ["r²SCAN+rVV10 relaxation, perturbation theory with a field and Allen–Feldman sums in our DFT code (100 atoms): 562 s on 16 vCPUs (AMD EPYC)."]}